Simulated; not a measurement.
{"series": "Core levels after adsorption of the hydrides of Si, P, S and Cl on bare anatase TiO₂(101)", "what_changes": "the element", "about": "These values are gathered from the members' own records, and the series may have further members that aren't given here. A pair of members is compared in the methods that have both. The methods disagree on it if two put it in opposite orders, each by more than any stated margin, and it's otherwise too close to tell if one is within that margin. Signs are counted likewise. A percentage is null where the mean size is within the margin. Agreement between methods doesn't show that they're right.", "quantities": [{"quantity": "shift of the named atom's line from the free molecule's, in eV", "methods_and_checks": ["Plane-wave PAW DFT in VASP 6.6.1, as the difference of total energies with and without a core hole, corrected on a surface for the hole's periodic images. Each functional takes the same structure, which r²SCAN+rVV10 in our DFT code relaxed, mostly from a learned potential's proposal. Each element's binding energies are tied to one measured line, so the functionals' agreement on their size shows little, and it's their changes between members that test them. The runs have a frozen core, and on our test molecules r²SCAN's 2p shifts of Al, Si, P and S were on average 6 to 7% larger than all-electron PySCF's, by up to 0.6 eV, and some metals' were off by as large a share or more. A small shift whose initial- and final-state parts nearly cancel can be off by a larger one. A member with unlike atoms of an element gives the sort that its note names. Unless the quantity names an element, that atom can be of another element from one member to the next, as the one that binds comes first. Outside metals each face has its own zero, its vacuum level, so a change of binding energy between faces includes that of their potentials, and spectra wouldn't show it as it stands. Members can differ in their site and coverage, and their own records have the known errors."], "members": [{"member": "H2S", "note": "2p3/2 of S in H2S, bonded to 2 H, and to Ti of the surface; counted from free H2S's S bonded to 2 H; its sort is unchecked against measurements", "r²SCAN": -0.92, "HSE06": -0.83, "PBEsol": -1.02}, {"member": "HCl", "note": "2p3/2 of Cl in HCl, bonded to H, and to Ti of the surface; counted from free HCl's Cl bonded to H; its sort is unchecked against measurements", "r²SCAN": -1.77, "HSE06": -1.7, "PBEsol": -1.87}], "agreement": {"margin": 0.1, "all methods": {"on_each_member's_sign": {"agree": 2, "disagree": 0}, "on_each_pair's_order": {"agree": 1, "disagree": 0}}, "HSE06 against r²SCAN": {"on_each_member's_sign": {"agree": 2, "disagree": 0}, "on_each_pair's_order": {"agree": 1, "disagree": 0}, "mean_difference": 0.08, "mean_absolute_difference_as_percent_of_the_mean_size": 5.9, "mean_absolute_difference_in_changes_between_members_as_percent_of_their_mean_size": 2.4}, "PBEsol against r²SCAN": {"on_each_member's_sign": {"agree": 2, "disagree": 0}, "on_each_pair's_order": {"agree": 1, "disagree": 0}, "mean_difference": -0.1, "mean_absolute_difference_as_percent_of_the_mean_size": 7.4, "mean_absolute_difference_in_changes_between_members_as_percent_of_their_mean_size": 0.0}}}, {"quantity": "shift from the substrate's own line, of a surface atom that the species has changed, in eV", "methods_and_checks": ["Plane-wave PAW DFT in VASP 6.6.1, as the difference of total energies with and without a core hole, corrected on a surface for the hole's periodic images. Each functional takes the same structure, which r²SCAN+rVV10 in our DFT code relaxed, mostly from a learned potential's proposal. Each element's binding energies are tied to one measured line, so the functionals' agreement on their size shows little, and it's their changes between members that test them. The runs have a frozen core, and on our test molecules r²SCAN's 2p shifts of Al, Si, P and S were on average 6 to 7% larger than all-electron PySCF's, by up to 0.6 eV, and some metals' were off by as large a share or more. A small shift whose initial- and final-state parts nearly cancel can be off by a larger one. A member with unlike atoms of an element gives the sort that its note names. Unless the quantity names an element, that atom can be of another element from one member to the next, as the one that binds comes first. Outside metals each face has its own zero, its vacuum level, so a change of binding energy between faces includes that of their potentials, and spectra wouldn't show it as it stands. Members can differ in their site and coverage, and their own records have the known errors."], "members": [{"member": "H2S", "note": "2p3/2 of surface Ti bonded to 5 O, and to S of the species; its sort is unchecked against measurements", "r²SCAN": -0.07, "HSE06": -0.13, "PBEsol": -0.06}, {"member": "HCl", "note": "2p3/2 of surface Ti bonded to 5 O, and to Cl of the species; its sort is unchecked against measurements", "r²SCAN": -0.04, "HSE06": -0.09, "PBEsol": -0.03}], "agreement": {"margin": 0.1, "all methods": {"on_each_member's_sign": {"agree": 0, "disagree": 0, "too_close_to_tell": 2}, "on_each_pair's_order": {"agree": 0, "disagree": 0, "too_close_to_tell": 1}}, "HSE06 against r²SCAN": {"on_each_member's_sign": {"agree": 0, "disagree": 0, "too_close_to_tell": 2}, "on_each_pair's_order": {"agree": 0, "disagree": 0, "too_close_to_tell": 1}, "mean_difference": -0.055, "mean_absolute_difference_as_percent_of_the_mean_size": null, "mean_absolute_difference_in_changes_between_members_as_percent_of_their_mean_size": null}, "PBEsol against r²SCAN": {"on_each_member's_sign": {"agree": 0, "disagree": 0, "too_close_to_tell": 2}, "on_each_pair's_order": {"agree": 0, "disagree": 0, "too_close_to_tell": 1}, "mean_difference": 0.01, "mean_absolute_difference_as_percent_of_the_mean_size": null, "mean_absolute_difference_in_changes_between_members_as_percent_of_their_mean_size": null}}}]}